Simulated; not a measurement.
{"formula": "Mn3RuRh12", "space_group": "P4/mmm", "property": "orbital make-up of the electronic states", "method": {"name": "r²SCAN, with Löwdin's projections of the states", "program": "our DFT code", "known_error": "In our tests on 61 crystals, our DFT code and VASP agreed within 0.05 eV on a centre and 1 point on a share nine times in ten, but another choice of orbitals often changes a share by 10 to 60% of itself, and typically moves a centre by 0.1 eV, or by 0.3 for an early metal's d and 0.7 for a metal's p."}, "notes": ["Our DFT code projects the states on free atoms' orbitals, made orthogonal by Löwdin's method, and our own script averages over energy, so counts and shares are approximate.", "A shell's centre is the mean energy of the middle 80% of its filled states, over all its element's atoms, and its marks are the means around their 10% and 90% points. Its count includes its share of the bonds, so a formally empty shell has one too.", "Energies are from the Fermi level, and states are counted down to −12 eV. A shell may have gaps between its marks, so its centre is a mean and needn't be a level. Weight in a distant band can pull a mark far out, and the centre too.", "Densities of states are of both spins, and are converged to about 5%, except beside narrow peaks and in dips. Those at the Fermi level are averaged over about 0.1 eV, so beside a steep edge they take in its tail.", "The rest of the states lies in shells that aren't named, such as most elements' outer s, or in no orbital, as between the atoms. Most metals' empty p shells aren't projected on, so their neighbours' counts and shares take in part of that weight.", "The remaining notes are on the crystal's structure and ground state.", "r²SCAN can give a metal moments that are too large, or that the real one lacks, and can choose the wrong order."], "values": {"filled_shells": {"Mn 3d": {"electrons_per_atom": 5.5, "centre_eV": -2.79, "lower_mark_eV": -4.9, "upper_mark_eV": -0.8}, "Ru 4d": {"electrons_per_atom": 7.1, "centre_eV": -3.16, "lower_mark_eV": -5.6, "upper_mark_eV": -0.6}, "Rh 4d": {"electrons_per_atom": 8.2, "centre_eV": -2.91, "lower_mark_eV": -5.2, "upper_mark_eV": -0.7}}, "states_at_the_fermi_level_per_eV_per_atom": 1.0, "mean_states_per_eV_per_atom_in_ranges_from_the_fermi_level": {"−1.5 to 0 eV": 1.37, "−0.3 to 0 eV": 1.1, "0 to 0.3 eV": 0.92, "0 to 1.5 eV": 0.86}, "shares_at_the_fermi_level_percent": {"Rh 4d": 74, "Mn 3d": 9, "Ru 4d": 8, "the rest": 8}, "states_at_the_fermi_level_per_eV_per_atom_of_its_element": {"Mn 3d": 0.5, "Ru 4d": 1.27, "Rh 4d": 0.99}}, "structure": {"cell": {"a": 3.79, "c": 15.272}, "sites": [["Mn", "1a", 0, 0, 0], ["Mn", "2g", 0, 0, 0.2494], ["Ru", "1b", 0, 0, 0.5], ["Rh", "1c", 0.5, 0.5, 0], ["Rh", "1d", 0.5, 0.5, 0.5], ["Rh", "2h", 0.5, 0.5, 0.2504], ["Rh", "4i", 0, 0.5, 0.1248], ["Rh", "4i", 0, 0.5, 0.3773]], "relaxed_in": "r²SCAN", "starting_structure": "a calculated one from the Alexandria database"}, "ground_state": {"method": "r²SCAN", "program": "our DFT code", "energy_above_hull_meV_per_atom": 12, "magnetic_order": "antiferromagnetic"}, "notes_on_the_results": {"notes": ["Within 1.5 eV of the Fermi level the density of states, per eV and atom and averaged over about 0.1 eV, is highest (1.68) at −1.25 eV. Within 1.5 eV of the Fermi level it is lowest (0.44) at the upper end of that range."]}, "run_times": {"this_property": ["Our DFT code, r²SCAN single point with density of states (32 atoms, 243 k-points, 867-point k-mesh for the density of states, spin-polarised): 7.5 min on 16 vCPUs (Intel Xeon)."]}}